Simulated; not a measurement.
{"formula": "CaLa2Te4", "space_group": "P2/m", "property": "lattice thermal conductivity", "of": {"temperature_K": 300}, "method": {"name": "the phonons' Boltzmann equation with three-phonon, four-phonon and isotope scattering, and wave-like tunnelling between branches, on forces from r²SCAN+rVV10", "program": "The DFT code, phono3py 4.13 and FourPhonon 1.3, with our own scripts for the force constants", "known_error": "In our test of r²SCAN near 300 K on 44 crystals that are bonded in three dimensions, it lay typically 13% above single crystals' measured values and 50% above polycrystals', and one in ten was off by a factor of 2."}, "notes": ["The crystal is taken as perfectly ordered, and any mixing of its elements on one kind of site, as in a solid solution, would usually lower the conductivity, and greatly if their masses differ widely.", "The conductivity is a mean over directions, for the perfect lattice as it is at 0 K, whether or not that survives to this temperature.", "The force constants were fitted to the forces in 206 randomly displaced supercells, with Born charges found by perturbation theory with r²SCAN.", "The strongest bonds set the cubic forces' share, which says little of a loosely held atom.", "The carriers' medians are weighted by the heat that each mode carries, and that of the free path needn't be the product of the other two. These medians follow whichever modes still carry the heat, so more scattering can raise them.", "Branches are counted from the lowest at each wavevector.", "The phonons' mesh has 1,683 wavevectors, and a listed mode's share of the heat is that of all its equivalent wavevectors together. The modes nearest Γ also stand for the longer waves that the mesh misses, so their shares, and those of the lowest frequencies, depend on the mesh.", "Tunnelling between branches is in the conductivity, and is left out of the shares of the heat and of the medians.", "An element's sites are numbered in the order in which the structure lists them.", "Wavevectors q are in the reciprocal axes of the conventional cell.", "The values leave out spin–orbit coupling.", "The remaining notes are on the crystal's structure and ground state.", "Without spin–orbit coupling, a narrow gap in r²SCAN+rVV10 of a compound of Sb, Te, Hg or Tl can be too wide as well as too narrow.", "With spin–orbit coupling a gap in r²SCAN+rVV10 is usually too narrow, so it needn't be nearer the real one than the gap without."], "structure": {"cell": {"a": 7.694, "b": 4.597, "c": 7.882, "beta": 108.81}, "sites": [["Ca", "1a", 0, 0, 0], ["La", "1e", 0.5, 0.5, 0], ["La", "1g", 0.5, 0, 0.5], ["Te", "2m", 0.2511, 0, 0.753], ["Te", "2n", 0.2413, 0.5, 0.2538]], "relaxed_in": "r²SCAN+rVV10", "starting_structure": "a guess, made by putting other elements into another crystal's structure, and relaxing or resizing it with learned potentials"}, "values": {"conductivity_W_per_m_K": 2.3, "conductivity_by_axis_W_per_m_K": {"a": 1.9, "b": 3.0, "c": 2.4}, "principal_conductivities_W_per_m_K": [1.5, 2.5, 3.0], "isotopically_pure_conductivity_W_per_m_K": 2.4, "conductivity_in_100_nm_grains_W_per_m_K": 1.6, "conductivity_by_axis_within_one_100_nm_grain_W_per_m_K": {"a": 1.3, "b": 2.1, "c": 1.6}, "frequency_below_which_heat_is_carried_in_100_nm_grains_cm-1": {"50%": 44, "90%": 108}, "percent_of_heat_by_the_lowest_three_branches_in_100_nm_grains": 58, "lattice_thermal_diffusivity_mm2_per_s": 2.2, "isochoric_heat_capacity_MJ_per_m3_K": 1.07, "heat_carriers": {"median_free_path_nm": 26, "median_speed_km_per_s": 1.4, "median_lifetime_ps": 19, "percent_of_heat_capacity_that_carries_half_the_heat": 2.5}, "frequency_below_which_heat_is_carried_cm-1": {"50%": 36, "90%": 96}, "percent_of_heat_by_frequency_cm-1": {"0 to 20": 25, "20 to 40": 31, "40 to 60": 21, "60 to 80": 9, "80 to 100": 5, "100 to 120": 4, "over 120": 5}, "percent_of_heat_by_branch": {"1": 25, "2": 21, "3": 22, "4": 8, "5": 7, "6": 3, "7 to 21": 14}, "modes_that_carry_the_most_heat": [{"branch": 1, "at": "q = (0, 1/17, 0)", "equivalent_wavevectors": 2, "frequency_cm-1": 7, "speed_km_per_s": 1.7, "lifetime_ps": 520, "percent_of_heat": 2.3}, {"branch": 3, "at": "q = (0, 0, 1/9)", "equivalent_wavevectors": 2, "frequency_cm-1": 16, "speed_km_per_s": 3.3, "lifetime_ps": 120, "percent_of_heat": 2.1}, {"branch": 3, "at": "q = (1/11, 0, 0)", "equivalent_wavevectors": 2, "frequency_cm-1": 12, "speed_km_per_s": 3.0, "lifetime_ps": 160, "percent_of_heat": 2.0}, {"branch": 2, "at": "q = (1/11, 0, −1/9)", "equivalent_wavevectors": 2, "frequency_cm-1": 9, "speed_km_per_s": 1.8, "lifetime_ps": 380, "percent_of_heat": 1.8}, {"branch": 1, "at": "q = (1/11, 1/17, 0)", "equivalent_wavevectors": 4, "frequency_cm-1": 10, "speed_km_per_s": 1.7, "lifetime_ps": 220, "percent_of_heat": 1.7}, {"branch": 1, "at": "q = (0, 1/17, 1/9)", "equivalent_wavevectors": 4, "frequency_cm-1": 11, "speed_km_per_s": 1.6, "lifetime_ps": 200, "percent_of_heat": 1.4}, {"branch": 3, "at": "q = (0, 1/17, 0)", "equivalent_wavevectors": 2, "frequency_cm-1": 15, "speed_km_per_s": 3.5, "lifetime_ps": 69, "percent_of_heat": 1.2}, {"branch": 1, "at": "q = (1/11, 0, −1/9)", "equivalent_wavevectors": 2, "frequency_cm-1": 9, "speed_km_per_s": 1.6, "lifetime_ps": 270, "percent_of_heat": 1.1}], "heat_capacity_weighted_anharmonic_linewidth_percent_of_frequency": 1.4, "cubic_forces_at_classical_thermal_displacements_percent_of_harmonic": 20, "four_phonon_percent_of_heat_carrying_phonons_scattering": 8, "tunnelling_percent_of_conductivity": 3}, "ground_state": {"method": "r²SCAN+rVV10", "program": "dft", "energy_above_hull_meV_per_atom": 90, "magnetic_order": "none"}, "notes_on_the_results": {"notes": ["The direction of the lowest principal value lies 19° from the normal to b and c.", "The conductivity would be 9% higher without four-phonon scattering, and 1% lower in the relaxation-time approximation.", "Our own correction for the longest sound waves, which phono3py's mesh samples poorly, gives 8% of the conductivity.", "The grains' walls are taken to scatter every phonon. The conductivity in grains includes 0.07 W/(m K) of tunnelling, which was calculated again with the walls' scattering added to the modes' widths. The values by axis within one grain include tunnelling.", "Tunnelling isn't calculated again for the mean values without four-phonon scattering and with one isotope of each element, but is held at 0.07 W/(m K).", "By the fitted force constants, the lowest optical mode at Γ is 44 cm⁻¹, with 56% of its kinetic energy on Te (30% on Te1 and 26% on Te2) and 40% on La (20% on La2 and 20% on La1); and the lowest mode of the waves that double the cell, at q = (1/2, 0, 1/2), is 22 cm⁻¹, with 56% of its kinetic energy on Te (42% on Te2 and 14% on Te1) and 34% on La (34% on La2). Under 40 cm⁻¹ the fit can be off by tens of cm⁻¹, and can hide a weak instability. A mode can be low because its atoms are heavy, so these shares needn't show which atom is held most loosely.", "A separate calculation of its harmonic spectrum, by frozen waves, found no imaginary mode at its own wavevectors.", "The remaining notes are on the crystal's structure and ground state.", "Another structure of this formula, one from the Materials Project in space group I-42d, lies 71 meV per atom below the crystal."]}, "run_times": {"this_property": ["Drawing of randomly displaced supercells: 1 s on 4 vCPUs (AMD EPYC).", "r²SCAN+rVV10 single point, 148 runs: from 7 s (35 atoms, 4 k-points) to 89 s (35 atoms, 2×2×2 k-mesh) on 16 vCPUs (Intel Xeon), summing to 50 min.", "r²SCAN+rVV10 single point, 62 runs: from 27 s (28 atoms, 4 k-points) to 44 s (21 atoms, 8 k-points) on 4 vCPUs (Intel Xeon), summing to 36 min.", "r²SCAN DFPT permittivity and Born charges with their ground state (7 atoms, 96 k-points, further k-points of its own for the field's response): 73 s on 16 vCPUs (Intel Xeon).", "phono3py and FourPhonon, phonon Boltzmann transport with three-phonon scattering and randomly sampled four-phonon processes, after a fit of force constants to given forces (7 atoms, 1,683 three-phonon q-points): 5.9 min on 16 vCPUs (Intel Xeon).", "Together these used 18 vCPU-hours."]}}